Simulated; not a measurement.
{"formula": "La4AuAsSe2", "space_group": "P2/m", "property": "optical response and colour of a metal", "method": {"name": "r²SCAN+rVV10", "program": "dft", "known_error": "In our tests on 21 metals, its reflectance near 633 nm missed the measured one by 4 percentage points in the median, but by 19 to 28 in copper, TiN and AuAl₂, and in an earlier test by 38 in VN."}, "notes": ["The spectrum is that of independent particles, without local fields or spin–orbit coupling. The free electrons' damping isn't calculated, but taken as 0.1 eV. The transitions between bands are smeared by 0.1 eV, and their lifetimes, which would smooth peaks and dips, are left out.", "A reflectance is a flat surface's at normal incidence, and the colour is that of its mirror reflection in daylight. They and ε are means over polarisations. The film is free-standing and has that mean ε, and the sunlight is AM1.5G. The sphere is far smaller than the wavelength, and a value for a range is a mean over photon energy. The dip is the lowest clear local minimum from 390 to 750 nm, and its place is only rough.", "r²SCAN+rVV10 misplaces the f levels of La, so the transitions from or to them are unreliable.", "The lowest plasmon is taken as the first energy at which ε₁ rises through zero with an ε₂ under 2, or under 5 if that zero is sharp. The strongest peak of energy loss can lie far higher. Over 8 eV ε₁ often grazes zero, so the plasmon can be many eV wide, and another zero could have counted. Its energy hasn't been tested against measurement."], "structure": {"cell": {"a": 7.555, "b": 4.292, "c": 7.56, "beta": 109.06}, "sites": [["La", "2m", 0.2467, 0, 0.7432], ["La", "2n", 0.2478, 0.5, 0.2518], ["Au", "1a", 0, 0, 0], ["As", "1f", 0, 0.5, 0.5], ["Se", "1e", 0.5, 0.5, 0], ["Se", "1g", 0.5, 0, 0.5]], "relaxed_in": "r²SCAN+rVV10", "starting_structure": "a calculated one from the Alexandria database"}, "values": {"unscreened_plasma_energy_of_free_electrons_eV": 2.17, "least_unscreened_plasma_energy_over_polarisations_eV": 1.79, "polarisation_of_plasmon_and_onset": "in the direction in which the crystal conducts best", "lowest_plasmon_eV": 11.52, "interband_onset_eV": null, "reflectance_percent": {"450 nm": 24, "550 nm": 20, "633 nm": 20, "650 nm": 24}, "permittivity_at_633_nm": {"ε1": 1.3, "ε2": 3.6}, "dip_in_reflectance": {"wavelength_nm": 590, "reflectance_percent": 17}, "interband_ε2": {"0.5 eV": 41, "0.75 eV": 31, "1 eV": 16, "1.25 eV": 13, "1.5 eV": 10, "2 eV": 3.4, "3 eV": 5.8, "5 eV": 6.9}, "colour_CIELAB": {"L*": 52, "a*": -1, "b*": -8, "C*": 8}, "sunlight_absorbed_by_an_opaque_piece_percent": 60, "daylight_through_a_10_nm_film_percent": 66, "width_of_hyperbolic_range_eV": 0.0, "absorption_of_a_small_sphere_in_water_um2_per_um3": {"400 to 700 nm": 16, "700 to 1350 nm": 14}, "mean_interband_ε2_from_800_to_2500_nm": 21}, "ground_state": {"method": "r²SCAN+rVV10", "program": "dft", "energy_above_hull_meV_per_atom": 71, "magnetic_order": "none"}, "notes_on_the_results": {"notes": ["The free electrons' plasma energy is 2.17 eV (2.4 at 43° from c, 2.2 at 24° from a and 1.8 along b). The plasmon is given for light polarised in the direction in which the crystal conducts best. That polarisation's ε₁ first rises through zero at 1.90 eV, but with an ε₂ of 3.9 that is too damped to count as a plasmon. With such a loss a zero counts only if its width is under a fifth of its energy, and this one's width is 0.56 eV. The lowest zero that is sharp, or has little loss, is the plasmon at 11.52 eV.", "Up to 8 eV, the mean ε₂ of the transitions between bands has local peaks of 8.9 at 4.2 eV and 9.0 at 5.4 eV. For light polarised in the direction in which the crystal conducts best, the ε₂ of the transitions between bands is already over 1 at 0.3 eV, the lowest energy that is looked at, so no onset is given. A clear window, in which it stays under 1 just above the plasmon, is looked for only where the plasmon lies under 5 eV.", "At 633 nm, depending on the polarisation, the reflectance runs from 18 to 22%, a contrast of 4 points.", "Between 0.5 and 5 eV, a small sphere of it in water absorbs with its most prominent peak at 1.78 eV, where its cross-section for each volume is 32 μm² per μm³ and ε is −1.9 + 5.2i for the polarisation that absorbs most. The sphere's plasmon needs ε₁ near −3.5 and a small ε₂.", "From 5.65 eV to 6.19 eV, ε₁ is negative for one polarisation and positive for another, and that is the widest of several such stretches. But to count as hyperbolic it has to be larger in size than ε₂ in both, and no such range is 0.05 eV wide. Within that stretch it comes nearest at 5.81 eV, where ε is −0.69 + 7.9i at 33° from a and 0.72 + 8.1i at 52° from c."]}, "run_times": {"this_property": ["r²SCAN+rVV10 single point with independent-particle optics (8 atoms, 250 k-points, 168 bands, k·p interpolation between the k-points): 49 s on 16 vCPUs (AMD EPYC)."]}}